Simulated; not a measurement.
{"formula": "ScRhAl", "space_group": "P-62m", "property": "electric field gradients and quadrupole couplings", "method": {"name": "r²SCAN", "program": "dft", "known_error": "In our tests on 74 crystals, 83 quadrupole couplings of various elements lay typically 10% from the measured ones, and within 25% four times in five, though small ones can be far off."}, "notes": ["The gradients are for atoms at rest. Vzz is the tensor's principal value of largest size. A coupling is the size of eQVzz/h, for the isotope's tabulated quadrupole moment Q (Stone, IAEA, INDC(NDS)-0833, 2021). A site's number counts its element's sites in the structure's order."], "caution": "Some of these results are doubtful; see the notes after them.", "values": {"sites": {"Sc": {"Vzz_1e21_V_per_m2": -1.09, "asymmetry": 0.05, "isotope": "45Sc", "quadrupole_coupling_size_MHz": 5.82, "highest_NQR_line_MHz": 1.25}, "Rh1": {"Vzz_1e21_V_per_m2": 4.78, "asymmetry": 0.0}, "Rh2": {"Vzz_1e21_V_per_m2": 11.0, "asymmetry": 0.0}, "Al": {"Vzz_1e21_V_per_m2": -0.82, "asymmetry": 0.65, "Vzz_axis": "at right angles to c", "isotope": "27Al", "quadrupole_coupling_size_MHz": 2.9, "highest_NQR_line_MHz": 0.812}}}, "structure": {"cell": {"a": 6.845, "c": 3.761}, "sites": [["Sc", "3f", 0.4106, 0, 0], ["Rh", "1a", 0, 0, 0], ["Rh", "2d", "1/3", "2/3", 0.5], ["Al", "3g", 0.7507, 0, 0.5]], "relaxed_in": "r²SCAN", "starting_structure": "a calculated one from the Alexandria database"}, "ground_state": {"method": "r²SCAN", "program": "dft", "energy_above_hull_meV_per_atom": 70, "magnetic_order": "none"}, "notes_on_the_results": {"notes": ["By Löwdin's projections, Al's p orbital along the axis of Vzz holds 0.78 electrons, and the two across it 0.79 each on average. These counts move charge from anions to cations, so they compare only between sites with like neighbours, and to about 0.03 electron. In our tests an imbalance of under 0.2 electron followed the gradient poorly.", "At Sc, Rh1 and Rh2, a coarser mesh of k-points may change the gradient by up to a quarter, or by 0.04 × 10²¹ V/m² where it is small.", "The remaining notes are on the crystal's structure and ground state.", "Another structure of this formula, one from Alexandria in space group Pnma, lies 37 meV per atom below the crystal."]}, "run_times": {"this_property": ["r²SCAN single point with electric field gradients (9 atoms, 3,168 k-points): 23 s on 16 vCPUs (Intel Xeon).", "r²SCAN single point with electric field gradients (9 atoms, 1,700 k-points): 50 s on 4 vCPUs (Intel Xeon).", "r²SCAN single point (9 atoms, 832 k-points): 36 s on 4 vCPUs (Intel Xeon).", "Together these used 12 vCPU-minutes."]}}